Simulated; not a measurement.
{"molecule": "Hf(NMe2)3(OH)", "what": "The cross section and rate for the ionisation of tris(dimethylamido)(hydroxo)hafnium by electrons, with its polarisability, in the gas", "formula": "C6H19HfN3O", "ligands": {"NMe2": "dimethylamido", "OH": "hydroxo"}, "about": "Each species is calculated as one molecule in vacuum, in its lowest form found. Molecules are chosen to fill series, and some have never been made.", "series": ["The ions of Hf(OH)X3, in the gas", "The ions of Hf(NMe2)3X, in the gas", "The ions of Hf(NMe2)ₙ(OH), in the gas", "The ions of Hf(NMe2)₄₋ₙ(OH)ₙ, in the gas"], "method": {"structure": "The lowest form found of the neutral, a singlet, from starts that the learned potential OrbMol-v2 proposed. It was relaxed in ωB97X-D3(BJ), in PySCF.", "cross_section": "The binary-encounter-Bethe (BEB) model of Kim and Rudd (Phys. Rev. A 50, 3954), a formula with no fitted constant, on the binding and kinetic energies of Hartree–Fock orbitals from PySCF 2.15.1. Those are in def2-TZVP. The level with the largest share (54%) of the orbital that ωB97X-D3(BJ)'s ion lacks is moved to ωB97M-V's vertical ionisation energy, as is any that lies above that, and the others keep Hartree–Fock's energies, which are often too deep. The rates depend strongly on those levels, so they're rougher than the peak. It's the total over all the ions that a collision gives, but leaves out excitation followed by autoionisation. Orbitals of like energies are listed together. Atoms beyond Ne have that basis uncontracted, and SBKJC core potentials, after Huo and Kim (Chem. Phys. Lett. 319, 576). Ionisation from those cores is left out.", "on_G₀W₀'s_levels": "The same sum, on ωB97X-D3(BJ)'s orbitals in that basis, with their binding energies from PySCF's G₀W₀ (density-fitted, by analytic continuation), and with no level moved. Each estimates a band of the photoelectron spectrum, without spin–orbit coupling, though beyond about 20 eV a real band often breaks up into satellites. Levels that DFT puts deeper than 40 eV only keep DFT's energies, and are marked so. A level's make-up is Löwdin's, in the free atoms' orbitals.", "dipole_and_polarisability": "ωB97M-V without its VV10 term, in PySCF, with all electrons in x2c-TZVPPall and diffuse functions. The polarisability is the electronic part alone, from the dipole in small static fields."}, "checks_against_measurements": ["On 1 measured peak cross section of a transition metal's compound, BEB on Hartree–Fock's levels is off by 0.30 Å² (2.0%), but that is too few to judge. BEB on G₀W₀'s levels is off by 9.7%.", "The rates, and the cross sections away from the peak, aren't checked.", "On 23 measured first photoelectron bands of transition metals' compounds (mostly closed shells), G₀W₀ is off by a mean of 0.25 eV (2.6%) and at most 0.7 eV, which passes the limit of 5% that was set beforehand. Their deeper levels aren't checked.", "On 16 measured polarisabilities (of hydrides, halides, three metallocenes and OsO4), ωB97M-V is off by a mean of 0.31 Å³ (3.6%), which passes the limit of 6% that was set beforehand, as do its trends. It had no case like this one, so this counts as unchecked."], "vertical_ionisation_energy_eV": {"ωB97M-V": 7.81, "PBE0-D3(BJ)": 7.38, "r²SCAN-D4": 7.06, "B2GP-PLYP-D3(BJ)": 7.79}, "Hartree–Fock_orbitals_[binding_eV,kinetic_eV,electrons]": [[9.1, 39.6, 2], [9.2, 39.8, 4, "moved to the ionisation energy"], [12.1, 44.7, 4], [12.2, 40.2, 2], [13.2, 50.7, 4], [13.7, 35.1, 6], [14.4, 27.3, 6], [16.0, 33.5, 6], [16.6, 27.4, 10], [17.0, 30.4, 2], [18.1, 51.5, 2], [22.1, 39.7, 6], [25.6, 36.7, 6], [31.6, 47.1, 6], [34.3, 73.6, 2], [44.3, 42.9, 6], [80.7, 33.1, 2], [305.9, 436.0, 12], [422.1, 601.9, 6], [558.3, 794.4, 2]], "BEB_cross_section_Å²": {"8 eV": 0.0748, "10 eV": 1.06, "12 eV": 2.14, "15 eV": 4.58, "20 eV": 10.6, "30 eV": 19.8, "50 eV": 27.7, "70 eV": 29.6, "100 eV": 29.1, "200 eV": 23.3, "500 eV": 13.8, "1000 eV": 8.39}, "its_peak": {"eV": 76, "Å²": 29.7}, "BEB_rate_coefficient_for_Maxwellian_electrons_m³_per_s": {"kT = 2 eV": {"value": 1.2e-15, "with_the_methods'_highest_and_lowest_ionisation_energies": [1.2e-15, 1.9e-15]}, "kT = 3 eV": {"value": 7.6e-15, "with_the_methods'_highest_and_lowest_ionisation_energies": [7.6e-15, 9.7e-15]}, "kT = 5 eV": {"value": 4.2e-14, "with_the_methods'_highest_and_lowest_ionisation_energies": [4.2e-14, 4.8e-14]}, "kT = 10 eV": {"value": 2e-13, "with_the_methods'_highest_and_lowest_ionisation_energies": [2e-13, 2.2e-13]}}, "on_G₀W₀'s_levels": {"G₀W₀_levels_[binding_eV,kinetic_eV,electrons,make-up]": [[8.1, 41.0, 6, "67% N 2p"], [10.7, 49.8, 4, "33% O 2p, 32% N 2p"], [11.0, 41.5, 2, "44% N 2p, 21% C 2p"], [11.6, 49.5, 4, "54% O 2p"], [12.8, 34.3, 6, "52% C 2p, 32% H 1s"], [13.6, 28.0, 6, "59% C 2p, 38% H 1s"], [14.8, 34.2, 6, "49% C 2p, 27% N 2p"], [15.2, 27.9, 10, "51% C 2p, 25% H 1s"], [15.6, 34.5, 2, "38% C 2p, 21% H 1s"], [16.3, 48.7, 2, "55% O 2p"], [19.6, 40.7, 6, "32% H 1s, 23% C 2p"], [22.6, 37.9, 6, "47% C 2s, 31% H 1s"], [26.8, 47.7, 6, "41% N 2s, 27% C 2s"], [29.4, 74.4, 2, "73% O 2s"], [40.0, 42.8, 6, "95% Hf 5p", "DFT's"], [72.1, 33.5, 2, "96% Hf 5s", "DFT's"], [279.9, 435.5, 12, "99% C 1s", "DFT's"], [391.1, 601.4, 6, "100% N 1s", "DFT's"], [521.9, 793.8, 2, "100% O 1s", "DFT's"]], "BEB_cross_section_Å²": {"10 eV": 1.05, "12 eV": 2.48, "15 eV": 5.78, "20 eV": 13.2, "30 eV": 23.5, "50 eV": 31.9, "70 eV": 33.7, "100 eV": 32.7, "200 eV": 26.0, "500 eV": 15.3, "1000 eV": 9.25}, "its_peak": {"eV": 74, "Å²": 33.7}, "BEB_rate_coefficient_for_Maxwellian_electrons_m³_per_s": {"kT = 2 eV": 1.4e-15, "kT = 3 eV": 9e-15, "kT = 5 eV": 5.1e-14, "kT = 10 eV": 2.4e-13}, "agreement": "Its first level, at 8.05 eV, is 3% above ωB97M-V's vertical ionisation energy without its spin–orbit shift. Its peak is 13% above that on Hartree–Fock's levels, and its rate at kT = 3 eV is 19% above theirs."}, "in_ωB97M-V": {"dipole_moment_D": 0.48, "mean_polarisability_Å³": 22.6}, "atoms_in_ωB97X-D3(BJ)_Å": "Hf 0.000 0.000 0.000; C 2.404 0.863 1.503; N 1.013 1.213 1.290; C 0.582 2.345 2.077; H 2.684 -0.013 0.888; H 3.089 1.687 1.221; H 2.615 0.598 2.559; H 0.701 2.164 3.165; H -0.481 2.559 1.884; H 1.159 3.260 1.834; C -2.658 0.182 1.289; N -1.962 0.552 0.071; C -2.813 1.207 -0.896; H -1.971 -0.327 1.991; H -3.499 -0.514 1.099; H -3.066 1.065 1.819; H -3.239 2.150 -0.497; H -2.238 1.456 -1.802; H -3.666 0.566 -1.199; C 1.608 1.429 -2.344; N 0.679 0.424 -1.876; C 0.205 -0.452 -2.931; H 1.146 2.096 -3.098; H 2.505 0.977 -2.813; H 1.944 2.055 -1.503; H -0.493 -1.208 -2.524; H -0.342 0.103 -3.718; H 1.031 -1.004 -3.422; O 0.237 -1.890 0.448; H 0.355 -2.814 0.643", "run_times": ["ωB97X-D3(BJ) relaxations of a neutral species, with its vibrations, and its single points in four functionals and with spin–orbit coupling, and its ions at that structure, its Hartree–Fock orbitals and its dipole in small fields, in PySCF (30 atoms): 2,471 s on 16 vCPUs (Intel Xeon).", "ωB97X-D3(BJ) single points of a neutral and its cation, with the neutral's Hartree–Fock orbitals and G0W0 levels, in PySCF (30 atoms): 437 s on 16 vCPUs (Intel Xeon)."]}